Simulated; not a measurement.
{"formula": "Y3Au4Ge2", "space_group": "C2/m", "property": "optical response and colour of a metal", "method": {"name": "r²SCAN", "program": "dft", "known_error": "In our tests on 21 metals, its reflectance near 633 nm missed the measured one by 4 percentage points in the median, but by 19 to 28 in copper, TiN and AuAl₂, and in an earlier test by 38 in VN."}, "notes": ["The spectrum is that of independent particles, without local fields or spin–orbit coupling. The free electrons' damping isn't calculated, but taken as 0.1 eV. The transitions between bands are smeared by 0.1 eV, and their lifetimes, which would smooth peaks and dips, are left out.", "A reflectance is a flat surface's at normal incidence, and the colour is that of its mirror reflection in daylight. They and ε are means over polarisations. The film is free-standing and has that mean ε, and the sunlight is AM1.5G. The sphere is far smaller than the wavelength, and a value for a range is a mean over photon energy.", "r²SCAN puts the filled d bands of Au too high, so any transitions from them begin too low, in a true metal by some tenths of an eV.", "The lowest plasmon is taken as the first energy at which ε₁ rises through zero with an ε₂ under 2, or under 5 if that zero is sharp. The strongest peak of energy loss can lie far higher. Over 8 eV ε₁ often grazes zero, so the plasmon can be many eV wide, and another zero could have counted. Its energy hasn't been tested against measurement."], "structure": {"cell": {"a": 10.704, "b": 4.454, "c": 8.695, "beta": 112.85}, "sites": [["Y", "2a", 0, 0, 0], ["Y", "4i", 0.3384, 0, 0.3283], ["Au", "4i", 0.0667, 0, 0.3933], ["Au", "4i", 0.2871, 0, 0.9399], ["Ge", "4i", 0.3905, 0, 0.7216]], "relaxed_in": "r²SCAN", "starting_structure": "a calculated one from the Alexandria database"}, "values": {"unscreened_plasma_energy_of_free_electrons_eV": 3.05, "least_unscreened_plasma_energy_over_polarisations_eV": 2.56, "polarisation_of_plasmon_and_onset": "in the direction in which the crystal conducts best", "lowest_plasmon_eV": 13.37, "interband_onset_eV": null, "reflectance_percent": {"450 nm": 44, "550 nm": 55, "633 nm": 58, "650 nm": 58}, "permittivity_at_633_nm": {"ε1": -3.3, "ε2": 18}, "interband_ε2": {"0.5 eV": 31, "0.75 eV": 35, "1 eV": 49, "1.25 eV": 36, "1.5 eV": 27, "2 eV": 17, "3 eV": 9.3, "5 eV": 9.4}, "plasmonic_quality_−ε1/ε2_at_633_nm": 0.19, "colour_CIELAB": {"L*": 78, "a*": 0, "b*": 10, "C*": 10}, "sunlight_absorbed_by_an_opaque_piece_percent": 43, "daylight_through_a_10_nm_film_percent": 30, "width_of_hyperbolic_range_eV": 0.0, "absorption_of_a_small_sphere_in_water_um2_per_um3": {"400 to 700 nm": 21, "700 to 1350 nm": 4.6}, "mean_interband_ε2_from_800_to_2500_nm": 36}, "ground_state": {"method": "r²SCAN", "program": "dft", "energy_above_hull_meV_per_atom": 39, "magnetic_order": "none"}, "notes_on_the_results": {"notes": ["The free electrons' plasma energy is 3.05 eV (3.4 along b, 3.2 at 22° from c and 2.6 at 44° from a). The plasmon is given for light polarised in the direction in which the crystal conducts best. That polarisation's ε₁ first rises through zero at 0.63 eV, but with an ε₂ of 21 that is too damped to count as a plasmon. The lowest zero that is sharp, or has little loss, is the plasmon at 13.37 eV.", "Up to 8 eV, the mean ε₂ of the transitions between bands has a local peak of 50 at 1.0 eV. For light polarised in the direction in which the crystal conducts best, the ε₂ of the transitions between bands is already over 1 at 0.3 eV, the lowest energy that is looked at, so no onset is given. A clear window, in which it stays under 1 just above the plasmon, is looked for only where the plasmon lies under 5 eV.", "At 633 nm, by axis, ε is −9.5 + 13i at 51° from a, −2.8 + 21i along b and 2.5 + 19i at 28° from c. Depending on the polarisation, the reflectance runs from 51 to 65%, a contrast of 14 points.", "The absorption of a small sphere of it in water has no strong, clear peak between 0.5 and 5 eV, but rises to 55 μm² per μm³ by 5 eV. The sphere's plasmon needs ε₁ near −3.5 and a small ε₂.", "From 0.93 eV to 3.10 eV, ε₁ is negative for one polarisation and positive for another, and that is the widest of several such stretches. But to count as hyperbolic it has to be larger in size than ε₂ in both, and no such range is 0.05 eV wide. Within that stretch it comes nearest at 1.16 eV, where ε is −13 + 53i at 34° from c and 8.7 + 35i along b."]}, "run_times": {"this_property": ["r²SCAN single point with independent-particle optics (9 atoms, 375 k-points, 139 bands, k·p interpolation between the k-points): 48 s on 16 vCPUs (AMD EPYC)."]}}